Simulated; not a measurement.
{"formula": "Zr2Ti4Co3N3", "space_group": "C2/c", "property": "Bader charges", "method": {"name": "r²SCAN, with Bader's analysis of the density", "program": "our DFT code", "known_error": "In our tests on over 100 crystals, our DFT code's and VASP's mean charges of an element differed by 0.01 e in the median, and by about 0.3 e at most, in perchlorates, where our DFT code's match a calculation with all the electrons."}, "notes": ["Sites are numbered by element in the order of the structure's list, and are given only where an element's atoms differ by 0.05 e or more.", "A range is over the atoms of one site, which the magnetic order or its distortion makes unlike.", "A Bader charge is not an oxidation state: in a salt it's usually smaller, and in an alloy it also counts how the atoms share the space.", "Our own script averages the atoms' charges, and gives any maximum of the density on a bond between two like atoms of a non-metal or metalloid to those atoms.", "Electrons between the atoms, as in an electride, count as an atom's unless the density has a maximum there.", "The remaining notes are on the crystal's structure and ground state.", "r²SCAN can give a metal moments that are too large, or that the real one lacks, and can choose the wrong order."], "caution": "The crystal's structure or ground state is in some doubt; see the notes after the results.", "structure": {"cell": {"a": 8.986, "b": 5.223, "c": 13.112, "beta": 103.48}, "sites": [["Zr", "8f", 0.0418, 0.0834, 0.8792], ["Ti", "8f", 0.1128, 0.4118, 0.0881], ["Ti", "8f", 0.2234, 0.4176, 0.4117], ["Co", "4e", 0, 0.4204, 0.25], ["Co", "8f", 0.2471, 0.1635, 0.25], ["N", "4c", 0.25, 0.25, 0], ["N", "8f", 0.0836, 0.2514, 0.4996]], "relaxed_in": "r²SCAN", "starting_structure": "a calculated one from the Open Quantum Materials Database"}, "values": {"mean_charges_e": {"Zr": 1.62, "Ti": 1.48, "Co": -1.21, "N": -1.84}, "charges_of_unlike_sites_e": {"Co1": -1.18, "Co2": {"from": -1.26, "to": -1.18}}, "mean_basin_volumes_Å3": {"Zr": 13.8, "Ti": 9.1, "Co": 17.3, "N": 11.3}}, "ground_state": {"method": "r²SCAN", "program": "our DFT code", "energy_above_hull_meV_per_atom": 87, "magnetic_order": "antiferromagnetic", "kind_of_order_is_decided_in_this_method": false}, "notes_on_the_results": {"notes": ["The remaining notes are on the crystal's structure and ground state.", "The magnetic order is undecided, since the lowest states are too close to rank with confidence.", "In its magnetic order, a distortion strains the crystal by up to 0.7%, which is averaged out in the structure that is given."]}, "run_times": {"this_property": ["Our DFT code, r²SCAN single point with Bader charges (24 atoms, 300 k-points, spin-polarised): 19 min on 16 vCPUs (Intel Xeon)."]}}